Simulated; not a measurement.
{"reaction": "WCl5(NH3) → WCl5 + NH3", "what": "Loss of NH3 from amminepentachlorotungsten as a neutral molecule, in the gas", "ligands": {"NH3": "ammine"}, "about": "Each species is calculated as one uncharged molecule in vacuum, in its lowest form found, whatever its form in a real solid, liquid or vapour. Molecules are chosen to fill series, and some have never been made.", "series": ["Loss of NH3 from MCl5(NH3) as a neutral molecule, in the gas", "Loss of L from WCl5L as a neutral molecule, in the gas"], "method": {"program": "The DFT code, in Gaussian basis sets, with all electrons and scalar relativity (X2C).", "structures": "Shapes, conformers and spins were searched with the learned potential OrbMol-v2. The lowest few of each spin were then relaxed in PBE0-D3(BJ), which also gave the harmonic vibrations. That used x2c-TZVPPall on C and H, and the energies' basis on other atoms.", "energies": "Single points on those structures, each with a search for lower electronic states, in x2c-TZVPPall (quadruple zeta from K on) with added diffuse functions, and with no counterpoise correction. Open shells are unrestricted, and so is a singlet where that lowers it. Each species has the spin that is lowest in ωB97M-V, which is the main method. ωB97M(2) is a double hybrid. Its second-order term can fail badly for a partly filled d shell, above all in the first row.", "CCSD(T)": "On restricted Hartree–Fock orbitals, in x2c-TZVPPall, plus MP2's change on going to x2c-QZVPPall with added diffuse functions. Hf to Hg instead have cc-pwCVTZ-PP and cc-pwCVQZ-PP, with core potentials. The valence is correlated, with any shells just under it, and the rest is frozen. It isn't extrapolated to a complete basis.", "thermal_terms": "An ideal gas at 1 bar, of rigid rotors with PBE0-D3(BJ)'s unscaled harmonic vibrations. The entropy of modes under about 100 cm⁻¹ is damped by Grimme's formula. Only one conformer counts, so entropies and free energies of floppy molecules are rough. All the methods share these terms, and the spin–orbit shift.", "charges_and_bond_orders": "Intrinsic charges and spin populations come from the DFT code's own form of intrinsic atomic orbitals, and bond orders are Wiberg–Mayer indices in similar orbitals.", "spin_orbit_coupling": "Its shift is that of self-consistent two-component PBE0, in a triple-zeta basis with spin–orbit core potentials on heavy atoms. A light degenerate radical has its first-order lowering instead, and a free F, Cl or Br atom has its hydride's shift plus that lowering (an atom's from the DFT code's built-in PBE atom)."}, "check_against_measurements": "On 25 measured binding enthalpies of neutral ligands (mostly CO on transition metals, and amines and ethers on group 13), ωB97M-V is off by a mean of 13 kJ/mol (12%), and misses the marks that were set beforehand. Its changes between like molecules are 52% off, and 23 of the 27 clear ones have the right sign. The other methods' mean errors are PBE0-D3(BJ) 14% (a miss), r²SCAN-D4 17% (a miss), ωB97M(2) 27% (a miss), CCSD(T) 9.9% on 18. CCSD(T)'s leaves out 2 cases with a free Cu atom or opposed spins, withheld by a rule made after this check showed that such values can be far off.", "check_of_the_search": "Of 139 random reactions that were searched again, with 2.5 times the effort and other random starts, 0 of 263 species and 2 of 32 saddles came out over 4 kJ/mol lower. The largest fall in a barrier was 41 kJ/mol (13%). The reaction enthalpies moved by a mean of 0.1 kJ/mol (0.04%). That leaves out 1 whose repeat hadn't ended.", "doubts": ["WCl5 has a degenerate ground state, whose spin–orbit lowering (about 13 kJ/mol to first order) is treated only roughly, and may be missed in part or wholly. Every method shares that error."], "products_less_reactants": {"enthalpy_at_298_K_kJ_per_mol": {"ωB97M-V": 115.1, "PBE0-D3(BJ)": 114.2, "r²SCAN-D4": 112.1, "ωB97M(2)": 117.0, "CCSD(T)": 113.4}, "agreement": "The 5 values agree on its sign. They span 5 kJ/mol, or 4% of ωB97M-V's.", "its_parts_kJ_per_mol": {"ωB97M-V electronic energy": 126.8, "spin–orbit shift": -1.4, "PBE0-D3(BJ) zero-point energy": -13.3, "heating to 298 K": 3.1}, "PBE0-D3(BJ)_entropy_at_298_K_J_per_mol_K": 145, "ωB97M-V_Gibbs_energy_at_1_bar_kJ_per_mol": {"298 K": 72, "500 K": 42, "700 K": 14}, "D3(BJ)_dispersion's_part_of_PBE0's_value_kJ_per_mol": 14.1}, "the_broken_bond_in_PBE0-D3(BJ)": {"ligand": "NH3", "distances_Å": {"W–N": 2.258}, "bond_order": 0.4, "relaxed_force_constant_N_per_m": 135, "ligand's_intrinsic_charge_e": 0.24, "ligand's_Bader_charge_e": 0.15, "electronic_energy_to_part_the_unrelaxed_fragments_kJ_per_mol": 170, "their_relaxation_afterwards_kJ_per_mol": {"the rest": -43, "the ligand": -1}}, "ceilings_on_the_rate": {"method": "A rough ceiling, as no path was searched: the equilibrium constant, times the rate at which the two products would rejoin if every collision of hard spheres 5 Å across did so, and at most kT/h. A barrier to rejoining, a change of spin or the need to line up makes the real rate lower, perhaps by powers of ten. It's the forward rate alone, in the high-pressure limit, so a small molecule at a reactor's pressure can be far slower, and a surface far faster. The rates aren't checked against measurements, and an error of 10 kJ/mol changes one 8-fold at 300 °C. The methods share their entropies, whose error can be tenfold too, and isn't in the spread.", "200 °C": {"log10_of_the_rate_per_s": {"ωB97M-V": 4.9, "PBE0-D3(BJ)": 5.0, "r²SCAN-D4": 5.2, "ωB97M(2)": 4.6, "CCSD(T)": 5.0}, "spread_across_methods_in_powers_of_ten": 0.5, "in_ωB97M-V": {"set_by": "the products' parting", "ΔH_kJ_per_mol": 114, "log10_of_the_prefactor_of_exp(−ΔH/RT)_per_s": 17.4}}, "300 °C": {"log10_of_the_rate_per_s": {"ωB97M-V": 7.0, "PBE0-D3(BJ)": 7.1, "r²SCAN-D4": 7.3, "ωB97M(2)": 6.9, "CCSD(T)": 7.2}, "spread_across_methods_in_powers_of_ten": 0.5, "in_ωB97M-V": {"set_by": "the products' parting", "ΔH_kJ_per_mol": 113, "log10_of_the_prefactor_of_exp(−ΔH/RT)_per_s": 17.3}}, "400 °C": {"log10_of_the_rate_per_s": {"ωB97M-V": 8.5, "PBE0-D3(BJ)": 8.6, "r²SCAN-D4": 8.8, "ωB97M(2)": 8.4, "CCSD(T)": 8.7}, "spread_across_methods_in_powers_of_ten": 0.4, "in_ωB97M-V": {"set_by": "the products' parting", "ΔH_kJ_per_mol": 112, "log10_of_the_prefactor_of_exp(−ΔH/RT)_per_s": 17.2}}}, "species": [{"species": "WCl5(NH3)", "name": "amminepentachlorotungsten", "formula": "H3Cl5NW", "spin": "doublet", "⟨S²⟩_in_ωB97M-V": 0.755, "starts_relaxed": {"by the learned potential": 32, "by DFT, until clearly higher": 1}, "in_PBE0-D3(BJ)": {"bonds_to_the_centre": [{"ligand": "Cl", "count": 2, "distances_Å": {"W–Cl": 2.319}, "bond_order": 0.83, "relaxed_force_constant_N_per_m": 194, "ligand's_intrinsic_charge_e": -0.36}, {"ligand": "Cl", "count": 2, "distances_Å": {"W–Cl": 2.296}, "bond_order": 0.9, "relaxed_force_constant_N_per_m": 171, "ligand's_intrinsic_charge_e": -0.3}, {"ligand": "Cl", "count": 1, "distances_Å": {"W–Cl": 2.243}, "bond_order": 1.04, "relaxed_force_constant_N_per_m": 167, "ligand's_intrinsic_charge_e": -0.22}, {"ligand": "NH3", "count": 1, "distances_Å": {"W–N": 2.258}, "bond_order": 0.4, "relaxed_force_constant_N_per_m": 135, "ligand's_intrinsic_charge_e": 0.24}], "angles_degrees": {"Cl–W–Cl": [87, 88, 91, 95, 96, 103, 162, 169], "Cl–W–N": [79, 82, 85, 175]}, "centre's_charge_e": {"intrinsic": 1.29, "Bader": 2.38}, "centre's_intrinsic_spin_population": 0.86, "dipole_moment_D": 4.43, "highest_filled_level_eV": -6.6, "orbital_gap_eV": 2.38, "zero_point_energy_kJ_per_mol": 120.9, "entropy_at_298_K_J_per_mol_K": 454, "strongest_harmonic_infrared_bands_[cm⁻¹,km/mol]": [[352, 202], [369, 102], [387, 93], [1259, 224], [3609, 62]], "atoms_Å": "W 0.000 0.000 0.000; Cl -1.441 -1.713 -0.605; Cl -0.208 -0.550 2.219; Cl 1.874 -1.182 -0.348; Cl 1.096 1.966 0.561; Cl -0.394 0.930 -2.060; N -1.886 1.120 0.538; H -2.315 1.547 -0.276; H -1.664 1.848 1.209; H -2.550 0.478 0.957"}}, {"species": "WCl5", "name": "tungsten pentachloride", "formula": "Cl5W", "spin": "doublet", "⟨S²⟩_in_ωB97M-V": 0.755, "starts_relaxed": {"by the learned potential": 16, "by DFT, until clearly higher": 6}, "in_PBE0-D3(BJ)": {"bonds_to_the_centre": [{"ligand": "Cl", "count": 2, "distances_Å": {"W–Cl": 2.3}, "bond_order": 0.88, "relaxed_force_constant_N_per_m": 226, "ligand's_intrinsic_charge_e": -0.32}, {"ligand": "Cl", "count": 2, "distances_Å": {"W–Cl": 2.233}, "bond_order": 1.04, "relaxed_force_constant_N_per_m": 250, "ligand's_intrinsic_charge_e": -0.21}, {"ligand": "Cl", "count": 1, "distances_Å": {"W–Cl": 2.219}, "bond_order": 1.07, "relaxed_force_constant_N_per_m": 264, "ligand's_intrinsic_charge_e": -0.18}], "angles_degrees": {"Cl–W–Cl": [89, 91, 116, 122, 177]}, "centre's_charge_e": {"intrinsic": 1.24, "Bader": 2.3}, "centre's_intrinsic_spin_population": 0.86, "dipole_moment_D": 0.67, "highest_filled_level_eV": -6.97, "orbital_gap_eV": 2.32, "zero_point_energy_kJ_per_mol": 17.0, "entropy_at_298_K_J_per_mol_K": 407, "strongest_harmonic_infrared_bands_[cm⁻¹,km/mol]": [[120, 22], [369, 156], [397, 149], [417, 9], [426, 81]], "atoms_Å": "W 0.000 0.000 0.000; Cl 0.737 0.326 -2.154; Cl -2.106 0.159 -0.725; Cl -0.787 -0.233 2.148; Cl 1.057 -1.947 0.122; Cl 0.979 1.917 0.596"}}, {"species": "NH3", "name": "ammonia", "formula": "H3N", "smiles": "N", "spin": "singlet"}], "run_times": ["search over shapes, conformers and spins, with the learned potential OrbMol-v2, 3 runs (4 to 10 atoms): 11 to 54 s each on 4 vCPUs (AMD EPYC).", "PBE0-D3(BJ) relaxations and vibrations, in the DFT code (10 atoms): 1,170 s on 8 vCPUs (Intel Xeon).", "single points in four functionals, with PBE0's charges and bond orders, in the DFT code (10 atoms): 257 s on 8 vCPUs (AMD EPYC).", "PBE0-D3(BJ) relaxations and vibrations, in the DFT code, 2 runs (4 to 6 atoms): 7 to 1,772 s each on 4 vCPUs (AMD EPYC).", "single points in four functionals, with PBE0's charges and bond orders, in the DFT code, 2 runs (4 to 6 atoms): 15 to 186 s each on 4 vCPUs (AMD EPYC).", "PBE0 single points without and with spin–orbit coupling, in the DFT code, 3 runs (4 to 10 atoms): 3 to 219 s each on 4 vCPUs (AMD EPYC).", "CCSD(T) in a triple-zeta basis, and MP2 in a quadruple-zeta one, in the DFT code, in which at least one calculation stopped for want of memory (10 atoms): 320 s on 16 vCPUs (AMD EPYC).", "CCSD(T) in a triple-zeta basis, and MP2 in a quadruple-zeta one, in the DFT code (10 atoms): 1,908 s on 32 vCPUs (AMD EPYC).", "CCSD(T) in a triple-zeta basis, and MP2 in a quadruple-zeta one, in the DFT code (6 atoms): 639 s on 16 vCPUs (AMD EPYC).", "CCSD(T) in a triple-zeta basis, and MP2 in a quadruple-zeta one, in the DFT code (4 atoms): 3 s on 4 vCPUs (AMD EPYC).", "PBE0-D3(BJ) single points of the two unrelaxed fragments, in the DFT code (6 atoms): 45 s on 4 vCPUs (AMD EPYC)."]}